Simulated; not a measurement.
{"formula": "Rh2CrSb", "space_group": "I4/mmm", "property": "optical response and colour of a metal", "method": {"name": "r²SCAN", "program": "dft", "known_error": "In our tests on 21 metals, its reflectance near 633 nm missed the measured one by 4 percentage points in the median, but by 19 to 28 in copper, TiN and AuAl₂, and in an earlier test by 38 in VN."}, "notes": ["The spectrum is that of independent particles, without local fields or spin–orbit coupling. The free electrons' damping isn't calculated, but taken as 0.1 eV. The transitions between bands are smeared by 0.1 eV, and their lifetimes, which would smooth peaks and dips, are left out.", "A reflectance is a flat surface's at normal incidence, and the colour is that of its mirror reflection in daylight. They and ε are means over polarisations. The film is free-standing and has that mean ε, and the sunlight is AM1.5G. The sphere is far smaller than the wavelength, and a value for a range is a mean over photon energy.", "These are the figures of the magnetic order that is given, and can change much with that order. The plasma energy and colour can be far off if the moments are false.", "The lowest plasmon is taken as the first energy at which ε₁ rises through zero with an ε₂ under 2, or under 5 if that zero is sharp. The strongest peak of energy loss can lie far higher. Over 8 eV ε₁ often grazes zero, so the plasmon can be many eV wide, and another zero could have counted. Its energy hasn't been tested against measurement.", "The remaining notes are on the crystal's structure and ground state.", "r²SCAN can give a metal moments that are too large, or that the real one lacks, and can choose the wrong order."], "values": {"unscreened_plasma_energy_of_free_electrons_eV": 2.51, "polarisation_of_plasmon_and_onset": "none, as they are those of the mean ε", "lowest_plasmon_eV": 14.99, "interband_onset_eV": null, "reflectance_percent": {"450 nm": 52, "550 nm": 59, "633 nm": 61, "650 nm": 61}, "permittivity_at_633_nm": {"ε1": 0.41, "ε2": 32}, "interband_ε2": {"0.5 eV": 30, "0.75 eV": 38, "1 eV": 41, "1.25 eV": 38, "1.5 eV": 33, "2 eV": 31, "3 eV": 16, "5 eV": 8.7}, "colour_CIELAB": {"L*": 81, "a*": 2, "b*": 6, "C*": 6}, "sunlight_absorbed_by_an_opaque_piece_percent": 42, "daylight_through_a_10_nm_film_percent": 18, "width_of_hyperbolic_range_eV": 0.0, "absorption_of_a_small_sphere_in_water_um2_per_um3": {"400 to 700 nm": 13, "700 to 1350 nm": 3.3}, "mean_interband_ε2_from_800_to_2500_nm": 37}, "structure": {"cell": {"a": 4.101, "c": 7.251}, "sites": [["Rh", "4d", 0, 0.5, 0.25], ["Cr", "2a", 0, 0, 0], ["Sb", "2b", 0, 0, 0.5]], "relaxed_in": "r²SCAN", "starting_structure": "a calculated one from the Alexandria database"}, "ground_state": {"method": "r²SCAN", "program": "dft", "energy_above_hull_meV_per_atom": 0, "magnetic_order": "antiferromagnetic"}, "notes_on_the_results": {"notes": ["The mean ε₁ first rises through zero at 0.32 eV, but with an ε₂ of 38 that is too damped to count as a plasmon. The lowest zero that is sharp, or has little loss, is the plasmon at 14.99 eV.", "Up to 8 eV, the mean ε₂ of the transitions between bands has a local peak of 42 at 1.0 eV. It is already over 1 at 0.3 eV, the lowest energy that is looked at, so no onset is given. A clear window, in which it stays under 1 just above the plasmon, is looked for only where the plasmon lies under 5 eV.", "At 633 nm, by axis, ε is −1.5 + 29i across c and 4.2 + 38i along c.", "The absorption of a small sphere of it in water has no strong, clear peak between 0.5 and 5 eV, but rises to 56 μm² per μm³ by 5 eV. The sphere's plasmon needs ε₁ near −3.5 and a small ε₂.", "From 5.99 eV to 7.36 eV, ε₁ is negative for one polarisation and positive for another, and that is the widest of several such stretches. But to count as hyperbolic it has to be larger in size than ε₂ in both, and no such range is 0.05 eV wide. Within that stretch it comes nearest at 6.32 eV, where ε is 0.84 + 6.5i across c and −1.4 + 7.2i along c."]}, "run_times": {"this_property": ["r²SCAN single point with independent-particle optics (8 atoms, 720 k-points, 180-point k-mesh for the optics, 133 bands, k·p interpolation between the k-points, spin-polarised): 2.9 min on 4 vCPUs (AMD EPYC)."]}}